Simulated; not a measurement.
{"formula": "HfTe2", "space_group": "P6_3mc", "property": "orbital make-up of the electronic states", "method": {"name": "r²SCAN+rVV10, with Löwdin's projections of the states", "program": "our DFT code", "known_error": "In our tests on 61 crystals, our DFT code and VASP agreed within 0.05 eV on a centre and 1 point on a share nine times in ten, but another choice of orbitals often changes a share by 10 to 60% of itself, and typically moves a centre by 0.1 eV, or by 0.3 for an early metal's d and 0.7 for a metal's p."}, "notes": ["Our DFT code projects the states on free atoms' orbitals, made orthogonal by Löwdin's method, and our own script averages over energy, so counts and shares are approximate.", "A shell's centre is the mean energy of the middle 80% of its filled states, over all its element's atoms, and its marks are the means around their 10% and 90% points. Its count includes its share of the bonds, so a formally empty shell has one too.", "Energies are from the Fermi level, and states are counted down to −17 eV. A shell may have gaps between its marks, so its centre is a mean and needn't be a level. Weight in a distant band can pull a mark far out, and the centre too.", "Densities of states are of both spins, and are converged to about 5%, except beside narrow peaks and in dips. Those at the Fermi level are averaged over about 0.1 eV, so beside a steep edge they take in its tail.", "The rest of the states lies in shells that aren't named, such as most elements' outer s, or in no orbital, as between the atoms. Most metals' empty p shells aren't projected on, so their neighbours' counts and shares take in part of that weight.", "These states are calculated without spin–orbit coupling, which would split Hf 5d and Te 5p."], "caution": "The crystal's structure or ground state is in some doubt; see the notes after the results.", "structure": {"cell": {"a": 3.977, "c": 13.742}, "sites": [["Hf", "2b", "1/3", "2/3", 0], ["Te", "2a", 0, 0, 0.1273], ["Te", "2b", "1/3", "2/3", 0.3734]], "relaxed_in": "r²SCAN+rVV10", "starting_structure": "a calculated one from the Open Quantum Materials Database"}, "values": {"filled_shells": {"Hf 5d": {"electrons_per_atom": 2.8, "centre_eV": null, "lower_mark_eV": null, "upper_mark_eV": -1.7}, "Te 5s": {"electrons_per_atom": 1.8, "centre_eV": -11.33, "lower_mark_eV": -12.0, "upper_mark_eV": -8.3}, "Te 5p": {"electrons_per_atom": 4.4, "centre_eV": -2.9, "lower_mark_eV": -4.7, "upper_mark_eV": -1.3}}, "states_at_the_fermi_level_per_eV_per_atom": 0.14, "mean_states_per_eV_per_atom_in_ranges_from_the_fermi_level": {"−1.5 to 0 eV": 0.3, "−0.3 to 0 eV": 0.066, "0 to 0.3 eV": 0.31, "0 to 1.5 eV": 0.49}, "shares_at_the_fermi_level_percent": {"Hf 5d": 66, "Te 5p": 27, "Te 5s": 2, "the rest": 5}, "states_at_the_fermi_level_per_eV_per_atom_of_its_element": {"Hf 5d": 0.27, "Te 5s": 0.004, "Te 5p": 0.056}}, "ground_state": {"method": "r²SCAN+rVV10", "program": "our DFT code", "energy_above_hull_meV_per_atom": 7, "magnetic_order": "none"}, "notes_on_the_results": {"notes": ["Part of Hf 5d lies far down, among the s bands, which pull its lower mark down to −9.0 eV, and can pull its centre too, which comes out at −3.36 eV, so neither is given as a value.", "Within 1.5 eV of the Fermi level the density of states, per eV and atom and averaged over about 0.1 eV, is highest (0.87) at +0.90 eV. It stays above half of that from +0.48 to +1.18 eV. Within 1.5 eV of the Fermi level it is lowest (0.064) at −0.15 eV.", "The remaining notes are on the crystal's structure and ground state.", "The crystal's relaxation began in space group Cmc2_1 with 6 atoms in the primitive cell, and ended within 0.03 Å of the higher symmetry of space group P6_3mc.", "The crystal lies 7 meV per atom above another structure of this formula, one from the Materials Project in space group P-3m1.", "The ground state's bands, in r²SCAN+rVV10, touch or overlap only slightly, and that functional can close a real gap.", "Spin–orbit coupling takes the ground state's density of states at the Fermi level from 0.14 to 0.22 per eV per atom."]}, "run_times": {"this_property": ["Our DFT code, r²SCAN+rVV10 single point with density of states (6 atoms, 300 k-points, 1,805-point k-mesh for the density of states): 41 s on 16 vCPUs (AMD EPYC)."]}}